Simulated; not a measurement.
{"formula": "PdAu4Zn", "space_group": "C2/m", "property": "orbital make-up of the electronic states", "method": {"name": "r²SCAN, with Löwdin's projections of the states", "program": "our DFT code", "known_error": "In our tests on 61 crystals, our DFT code and VASP agreed within 0.05 eV on a centre and 1 point on a share nine times in ten, but another choice of orbitals often changes a share by 10 to 60% of itself, and typically moves a centre by 0.1 eV, or by 0.3 for an early metal's d and 0.7 for a metal's p."}, "notes": ["Our DFT code projects the states on free atoms' orbitals, made orthogonal by Löwdin's method, and our own script averages over energy, so counts and shares are approximate.", "A shell's centre is the mean energy of the middle 80% of its filled states, over all its element's atoms, and its marks are the means around their 10% and 90% points. Its count includes its share of the bonds, so a formally empty shell has one too.", "In our tests against measurement (in arXiv:1505.05245 and arXiv:2007.11150), r²SCAN put the d states of Zn and Cd 1.6 to 3.2 eV too high.", "Energies are from the Fermi level, and states are counted down to −12 eV, or −17 for Zn 3d. A shell may have gaps between its marks, so its centre is a mean and needn't be a level. Weight in a distant band can pull a mark far out, and the centre too.", "Densities of states are of both spins, and are converged to about 5%, except beside narrow peaks and in dips. Those at the Fermi level are averaged over about 0.1 eV, so beside a steep edge they take in its tail.", "These states are calculated without spin–orbit coupling, which would split Au 5d."], "caution": "Some of these results are doubtful; see the notes after them.", "structure": {"cell": {"a": 4.87, "b": 8.864, "c": 4.807, "beta": 107.65}, "sites": [["Pd", "2a", 0, 0, 0], ["Au", "4g", 0, 0.3382, 0], ["Au", "4h", 0, 0.1626, 0.5], ["Zn", "2d", 0, 0.5, 0.5]], "relaxed_in": "r²SCAN", "starting_structure": "a calculated one from the Alexandria database"}, "values": {"filled_shells": {"Pd 4d": {"electrons_per_atom": 9.5, "centre_eV": -2.43, "lower_mark_eV": -5.2, "upper_mark_eV": -1.1}, "Au 5d": {"electrons_per_atom": 9.8, "centre_eV": -4.51, "lower_mark_eV": -6.4, "upper_mark_eV": -2.4}, "Zn 3d": {"electrons_per_atom": 10.0, "centre_eV": -7.66, "lower_mark_eV": -7.8, "upper_mark_eV": -6.7}}, "states_at_the_fermi_level_per_eV_per_atom": 0.31, "mean_states_per_eV_per_atom_in_ranges_from_the_fermi_level": {"−1.5 to 0 eV": 0.51, "−0.3 to 0 eV": 0.32, "0 to 0.3 eV": 0.3, "0 to 1.5 eV": 0.28}, "shares_at_the_fermi_level_percent": {"Au 5d": 20, "Pd 4d": 18, "the rest": 62}, "states_at_the_fermi_level_per_eV_per_atom_of_its_element": {"Pd 4d": 0.33, "Au 5d": 0.093, "Zn 3d": 0.005}}, "ground_state": {"method": "r²SCAN", "program": "our DFT code", "energy_above_hull_meV_per_atom": 53, "magnetic_order": "none"}, "notes_on_the_results": {"notes": ["Within 1.5 eV of the Fermi level the density of states, per eV and atom and averaged over about 0.1 eV, is highest (1.27) at the lower end of that range. Within 1.5 eV of the Fermi level it is lowest (0.27) at +0.80 eV.", "The rest of the states lies in shells that aren't named, such as most elements' outer s, or in no orbital, as between the atoms. At the Fermi level it is so large that the named shells are a poor description. Most metals' empty p shells aren't projected on, so their neighbours' counts and shares take in part of that weight."]}, "run_times": {"this_property": ["Our DFT code, r²SCAN single point with density of states (6 atoms, 648 k-points, 3,584-point k-mesh for the density of states): 45 s on 16 vCPUs (Intel Xeon)."]}}